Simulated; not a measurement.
{"formula": "CuMnTaO6", "space_group": "P4_2nm", "property": "Bader charges", "method": {"name": "r²SCAN+U (U = 3 eV on Cu and 1.7 eV on Mn), with Bader's analysis of the density", "program": "our DFT code", "known_error": "In our tests on over 100 crystals, our DFT code's and VASP's mean charges of an element differed by 0.01 e in the median, and by about 0.3 e at most, in perchlorates, where our DFT code's match a calculation with all the electrons."}, "notes": ["A Bader charge is not an oxidation state: in a salt it's usually smaller, and in an alloy it also counts how the atoms share the space.", "Our own script averages the atoms' charges, and gives any maximum of the density on a bond between two like atoms of a non-metal or metalloid to those atoms.", "The values leave out spin–orbit coupling.", "The remaining notes are on the crystal's structure and ground state.", "In our tests on ten oxides and oxychlorides of divalent Cu, the gap in r²SCAN with a U missed measured ones by 0.4 eV on average, and was from 1.0 too narrow to 0.4 too wide.", "r²SCAN+U can choose the wrong magnetic order, or give one to a crystal that really has none.", "Where Cu is beyond divalent, the gap and the moments can be false: r²SCAN with a U gave both to LaCuO₃, whose films are paramagnetic metals (Wang et al., arXiv:2504.07369, 2025)."], "caution": "The crystal's structure or ground state is in some doubt; see the notes after the results.", "values": {"mean_charges_e": {"Cu": 1.5, "Mn": 2.07, "Ta": 3.05, "O": -1.1}, "mean_basin_volumes_Å3": {"Cu": 7.7, "Mn": 6.6, "Ta": 8.9, "O": 11.5}}, "structure": {"cell": {"a": 4.557, "c": 8.896}, "sites": [["Cu", "2a", 0, 0, 0], ["Mn", "2a", 0, 0, 0.3327], ["Ta", "2a", 0, 0, 0.6685], ["O", "4c", 0.1926, 0.1926, 0.4956], ["O", "4c", 0.1906, 0.1906, 0.1726], ["O", "4c", 0.206, 0.206, 0.8297]], "relaxed_in": "r²SCAN+U (U = 3 eV on Cu and 1.7 eV on Mn)", "starting_structure": "a calculated one from the Alexandria database"}, "ground_state": {"method": "r²SCAN+U", "program": "our DFT code", "energy_above_hull_meV_per_atom": 85, "magnetic_order": "antiferromagnetic"}, "notes_on_the_results": {"notes": ["The remaining notes are on the crystal's structure and ground state.", "In its magnetic order, a distortion shifts atoms by up to 0.01 Å, which is averaged out in the structure that is given."]}, "run_times": {"this_property": ["Our DFT code, r²SCAN+U single point with Bader charges (36 atoms, 256 k-points, spin-polarised): 2.3 min on 16 vCPUs (AMD EPYC)."]}}